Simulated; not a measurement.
{"formula": "YRuSi", "space_group": "Pnma", "property": "electron–phonon coupling and superconductivity", "method": {"name": "Harmonic phonons and their coupling to the electrons by linear response in r²SCAN, without spin–orbit coupling, and then the isotropic Eliashberg equations, with an assumed μ* of 0.13, the conventional value (arXiv:cond-mat/9604124), which we take at the phonons' root mean square energy", "program": "dft", "known_error": "In our tests on 39 superconductors it gave 0.3 to 5.5 times the measured transition temperature, and typically 1.3 times, on 20 its λ was typically 1.5 times the value inferred from experiment, and a few metals that hardly superconduct, or don't, got transitions of up to 12 K."}, "notes": ["The mesh of phonons stands for a supercell 11 Å wide. The electrons' smearing of 0.4 eV, with which the phonons were calculated, can hide a weak charge-density wave. For the sums over the Fermi surface, the phonons and their coupling were interpolated onto a much denser mesh.", "With an eighth of the points on the mesh for the Fermi surface, λ comes out within 1%, and the transition within 0.1 K. The full mesh's density of states is within 3% of the converged one. The phonons' own mesh wasn't refined. At q = (0, 0, 0.5), q = (0, 0.5, 0.5), q = (0.5, 0, 0.5) and q = (0.5, 0.5, 0.5) in the reciprocal axes of the cell that is given, where a distortion would double the primitive cell, the phonons are merely interpolated, so an instability there could be missed.", "Our own script gets the gap at 0 K, which is Δ and not 2Δ, from the isotropic transition by Mitrović's fit, the coherence length from that gap, and the penetration depth from λ and the plasma energy, as means over directions for a crystal without defects.", "The remaining notes are on the crystal's structure and ground state.", "A real form can lie above another if it is made at high pressure or temperature. DFT can also misrank two forms, as r²SCAN puts rutile above anatase, and hcp Co above bcc."], "caution": "The crystal's structure or ground state is in some doubt; see the notes after the results.", "values": {"electron_phonon_coupling_lambda": 0.56, "lambda_by_the_element_that_moves": {"Y": 0.22, "Ru": 0.21, "Si": 0.13}, "three_lowest_branches_share_of_lambda_percent": 17, "most_strongly_coupled_share_of_the_zone_that_gives_half_of_lambda_percent": 46, "superconducting_temperature_K": 2.2, "superconducting_temperature_at_other_mu_star_K": {"0.10": 3.5, "0.16": 1.3}, "superconducting_temperature_anisotropic_K": 2.4, "superconducting_temperature_by_mcmillans_formula_K": 2.5, "superconducting_temperature_by_allen_and_dynes_formula_K": 2.6, "superconducting_gap_meV": 0.34, "gap_spread_percent": 30, "london_penetration_depth_nm": 83, "coherence_length_nm": 110, "sommerfeld_coefficient_with_phonon_enhancement_mJ_per_K2_per_mol_of_formula_units": 8.8, "states_of_both_spins_at_fermi_level_per_eV_per_atom": 0.8, "plasma_energy_eV": 3.0, "root_mean_square_fermi_speed_1e6_m_per_s": 0.27, "coupling_weighted_logarithmic_mean_phonon_energy_meV": 18, "coupling_weighted_root_mean_square_phonon_energy_meV": 22, "lambda_times_mean_square_phonon_energy_meV2": 280, "phonon_energy_below_which_half_of_lambda_lies_meV": 18, "highest_phonon_energy_meV": 45}, "structure": {"cell": {"a": 6.997, "b": 4.322, "c": 7.084}, "sites": [["Y", "4c", 0.0138, 0.25, 0.1871], ["Ru", "4c", 0.3477, 0.25, 0.9329], ["Si", "4c", 0.1942, 0.25, 0.6054]], "relaxed_in": "r²SCAN", "starting_structure": "a calculated one from the Materials Project"}, "ground_state": {"method": "r²SCAN", "program": "dft", "energy_above_hull_meV_per_atom": 20, "magnetic_order": "none"}, "notes_on_the_results": {"notes": ["The anisotropic transition temperature is from equations that let the gap vary over the Fermi surface, and follow the density of states away from the Fermi level. At a quarter of that temperature, the middle 90% of the states at the Fermi level have gaps of 0.32 to 0.43 meV, a spread of 30% of their mean.", "The remaining notes are on the crystal's structure and ground state.", "The crystal lies 20 meV per atom above another structure of this formula, one built by analogy with a form of GdRuSi, in space group P4/nmm."]}, "run_times": {"this_property": ["r²SCAN single point, 2 runs (12 atoms): 9 s (48 k-points) and 16 s (400 k-points) on 4 vCPUs (AMD EPYC).", "r²SCAN relaxation (12 atoms, 180 k-points, 3 steps): 8 s on 16 vCPUs (AMD EPYC).", "r²SCAN DFPT electron–phonon coupling with its ground state, Boltzmann resistivity and Eliashberg equations (12 atoms, 216 k-points, 8-point q-mesh, 4,096-point fine k- and q-mesh): 61 min on 60 vCPUs (Intel Xeon).", "Together these used 61 vCPU-hours."]}}